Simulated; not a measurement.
{"formula": "Ti4Fe3Cu", "space_group": "P4/mmm", "property": "relaxed structure and formation energy", "method": {"name": "r²SCAN", "program": "dft", "known_error": "On magnetic metals in our tests, it missed measured formation enthalpies by 0.08 eV per atom and volumes by 2% on average. Its competing phases and elements may have used any of our builds. Put on one zero, their energies agreed within 0.13 meV per atom in nine of ten, but about one magnetic run in fifty ended in another state."}, "notes": ["A learned potential took the relaxation's first steps, and DFT finished it. No distortion of lower symmetry was looked for, except any that an order of spins or orbitals brings, so the crystal may be unstable against one.", "The hull is built from a list of measured and predicted phases of these elements, in the same method. Most of those were relaxed by a learned potential and then loosely by DFT, which in a few left the potential's cell as it was.", "In our tests the cohesive energies of 22 transition metals missed by 0.4 eV per atom on average, and a compound carries its elements' errors in proportion.", "The states at the Fermi level are averaged over about 0.1 eV.", "A label such as Ti1 counts that element's sites, in the structure's order.", "The formation energy is relative to ω-Ti (lower in r²SCAN than its usual form), ferromagnetic bcc Fe and fcc Cu.", "Our list of phases has no other structure of this formula, so none was compared.", "r²SCAN puts the magnetic metals Cr, Fe and Co too low in energy beside many of their compounds, so one that has been made can seem unstable, most of all where that element is among its competing phases. In our tests, the formation energies of CoSb, Co₂P, Zr₂Co, HfCo₂, FeGe, FeSi and Cr₃Si lay about 0.1 to 0.2 eV per atom above measured ones, but those of Pt's alloys with Cr or Fe (CrPt₃, FePt, FePt₃ and Fe₃Pt) lay about as far below.", "r²SCAN can give a metal moments that are too large, or that the real one lacks, and can choose the wrong order."], "structure": {"cell": {"a": 2.995, "c": 12.049}, "sites": [["Ti", "2g", 0, 0, 0.1221], ["Ti", "2g", 0, 0, 0.3657], ["Fe", "1c", 0.5, 0.5, 0], ["Fe", "2h", 0.5, 0.5, 0.2496], ["Cu", "1d", 0.5, 0.5, 0.5]], "relaxed_in": "r²SCAN", "before_relaxation": {"source": "a calculated one from the Alexandria database", "space_group": "P4/mmm", "cell": {"a": 2.946, "c": 12.268}, "sites": [["Ti", "2g", 0, 0, 0.1209], ["Ti", "2g", 0, 0, 0.3638], ["Fe", "1c", 0.5, 0.5, 0], ["Fe", "2h", 0.5, 0.5, 0.2432], ["Cu", "1d", 0.5, 0.5, 0.5]]}}, "values": {"formation_energy_eV_per_atom": -0.182, "energy_above_hull_meV_per_atom": 25, "cohesive_energy_eV_per_atom": 4.76, "band_gap_eV": 0.0, "states_at_fermi_level_per_eV_per_atom": 0.71, "unenhanced_sommerfeld_coefficient_mJ_per_K2_per_mol_of_atoms": 1.67, "density_g_per_cm3": 6.49, "volume_Å3_per_atom": 13.51, "magnetic_order": "ferrimagnetic", "kind_of_order_is_decided_in_this_method": true, "net_moment_μB_per_formula_unit": 0.41, "dimensions_of_bonding": 3, "is_polar": false, "nearest_neighbours_Å": {"Ti–Fe": 2.54, "Ti–Cu": 2.67}, "neighbours": {"Ti1": "8 Fe (4 at 2.58 and 4 at 2.62 Å) and 6 Ti (2 at 2.94 and 4 at 3.00 Å)", "Ti2": "4 Fe at 2.54 Å, 4 Cu at 2.67 Å and 6 Ti (1 at 2.94, 4 at 3.00 and 1 at 3.24 Å)", "Fe1": "8 Ti at 2.58 Å and 6 Fe (4 at 3.00 and 2 at 3.01 Å)", "Fe2": "8 Ti (4 at 2.54 and 4 at 2.62 Å), 5 Fe (4 at 3.00 and 1 at 3.01 Å) and 1 Cu at 3.02 Å", "Cu": "8 Ti at 2.67 Å, 4 Cu at 3.00 Å and 2 Fe at 3.02 Å"}, "lowest_mixture_of_other_formulas": [{"formula": "TiFe", "space_group": "Pm-3m", "share_of_atoms": 0.75, "formation_energy_eV_per_atom": -0.228, "structure_is_from": "the Materials Project"}, {"formula": "TiCu", "space_group": "P4/nmm", "share_of_atoms": 0.25, "formation_energy_eV_per_atom": -0.143, "structure_is_from": "the Materials Project"}], "energy_above_that_mixture_meV_per_atom": 25}, "run_times": {"relaxation_and_ground_state": ["The learned potential PET-OMat, first guess at the structure, which DFT may not use (8 atoms): 12 s on 4 vCPUs (AMD EPYC).", "r²SCAN single point, 4 runs (spin-polarised): from 40 s (8 atoms, 400 k-points, light settings) to 4.7 min (16 atoms, 200 k-points, light settings) on 4 vCPUs (AMD EPYC), summing to 7.2 min.", "r²SCAN single point (16 atoms, 200 k-points, spin-polarised, light settings): 79 s on 16 vCPUs (AMD EPYC).", "r²SCAN relaxation, 3 runs (spin-polarised): from 22 s (8 atoms, 288 k-points, 9 steps) to 1.9 min (16 atoms, 392 k-points, 5 steps) on 16 vCPUs, summing to 2.7 min.", "r²SCAN relaxation (8 atoms, 324 k-points, 6 steps): 19 s on 4 vCPUs (AMD EPYC).", "r²SCAN single point, 54 runs: from 10 s (8 atoms, 392 k-points, light settings) to 62 s (16 atoms, 196 k-points, spin-polarised, light settings) on 4 vCPUs (AMD EPYC), summing to 33 min.", "r²SCAN single point, 12 runs (16 atoms, spin-polarised): from 19 s to 42 s (both of those: 200 k-points, light settings) on 16 vCPUs (AMD EPYC), summing to 5.6 min.", "r²SCAN relaxation, with its SCF unconverged (16 atoms, 180 k-points, spin-polarised): 2.7 min on 16 vCPUs (AMD EPYC).", "r²SCAN relaxation (16 atoms, 180 k-points, spin-polarised, 10 steps): 33 min on 16 vCPUs (AMD EPYC).", "r²SCAN single point with band energies (8 atoms, 864 k-points, bands at 207 k-points, spin-polarised): 21 s on 16 vCPUs (AMD EPYC).", "Together these used 15 vCPU-hours."]}}